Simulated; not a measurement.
{"formula": "V6FeRu", "space_group": "Cmmm", "property": "optical response and colour of a metal", "method": {"name": "r²SCAN", "program": "dft", "known_error": "In our tests on 21 metals, its reflectance near 633 nm missed the measured one by 4 percentage points in the median, but by 19 to 28 in copper, TiN and AuAl₂, and in an earlier test by 38 in VN."}, "notes": ["The spectrum is that of independent particles, without local fields or spin–orbit coupling. The free electrons' damping isn't calculated, but taken as 0.1 eV. The transitions between bands are smeared by 0.1 eV, and their lifetimes, which would smooth peaks and dips, are left out.", "A reflectance is a flat surface's at normal incidence, and the colour is that of its mirror reflection in daylight. They and ε are means over polarisations. The film is free-standing and has that mean ε, and the sunlight is AM1.5G. The sphere is far smaller than the wavelength, and a value for a range is a mean over photon energy. The dip is the lowest clear local minimum from 390 to 750 nm, and its place is only rough.", "These are the figures of the magnetic order that is given, and can change much with that order. The plasma energy and colour can be far off if the moments are false.", "The lowest plasmon is taken as the first energy at which ε₁ rises through zero with an ε₂ under 2, or under 5 if that zero is sharp. The strongest peak of energy loss can lie far higher. Over 8 eV ε₁ often grazes zero, so the plasmon can be many eV wide, and another zero could have counted. Its energy hasn't been tested against measurement.", "The remaining notes are on the crystal's structure and ground state.", "r²SCAN puts the magnetic metals Cr, Fe and Co too low in energy beside many of their compounds, so one that has been made can seem unstable, most of all where that element is among its competing phases.", "r²SCAN can give a metal moments that are too large, or that the real one lacks, and can choose the wrong order."], "structure": {"cell": {"a": 5.881, "b": 8.353, "c": 4.17}, "sites": [["V", "4e", 0.25, 0.25, 0], ["V", "4h", 0.2466, 0, 0.5], ["V", "4j", 0, 0.2479, 0.5], ["Fe", "2a", 0, 0, 0], ["Ru", "2b", 0.5, 0, 0]], "relaxed_in": "r²SCAN", "starting_structure": "a calculated one from the Alexandria database"}, "values": {"unscreened_plasma_energy_of_free_electrons_eV": 4.9, "least_unscreened_plasma_energy_over_polarisations_eV": 4.77, "polarisation_of_plasmon_and_onset": "none, as they are those of the mean ε", "lowest_plasmon_eV": 10.69, "interband_onset_eV": null, "reflectance_percent": {"450 nm": 56, "550 nm": 62, "633 nm": 64, "650 nm": 65}, "permittivity_at_633_nm": {"ε1": -5.3, "ε2": 33}, "dip_in_reflectance": {"wavelength_nm": 460, "reflectance_percent": 56}, "interband_ε2": {"0.5 eV": 103, "0.75 eV": 67, "1 eV": 55, "1.25 eV": 47, "1.5 eV": 42, "2 eV": 32, "3 eV": 27, "5 eV": 11}, "plasmonic_quality_−ε1/ε2_at_633_nm": 0.16, "colour_CIELAB": {"L*": 83, "a*": 0, "b*": 5, "C*": 5}, "sunlight_absorbed_by_an_opaque_piece_percent": 34, "daylight_through_a_10_nm_film_percent": 14, "width_of_hyperbolic_range_eV": 0.0, "absorption_of_a_small_sphere_in_water_um2_per_um3": {"400 to 700 nm": 9.6, "700 to 1350 nm": 3.2}, "mean_interband_ε2_from_800_to_2500_nm": 59}, "ground_state": {"method": "r²SCAN", "program": "dft", "energy_above_hull_meV_per_atom": 28, "magnetic_order": "ferrimagnetic"}, "notes_on_the_results": {"notes": ["The free electrons' plasma energy is 4.90 eV (5.0 along a, 4.8 along b and 4.9 along c). The mean ε₁ first rises through zero at 2.63 eV, but with an ε₂ of 23 that is too damped to count as a plasmon. The lowest zero that is sharp, or has little loss, is the plasmon at 10.69 eV.", "The mean ε₂ of the transitions between bands is already over 1 at 0.3 eV, the lowest energy that is looked at, so no onset is given. A clear window, in which it stays under 1 just above the plasmon, is looked for only where the plasmon lies under 5 eV.", "At 633 nm, depending on the polarisation, it reflects 67% along a, 63% along b and 63% along c, a contrast of 4 points.", "The absorption of a small sphere of it in water has no strong, clear peak between 0.5 and 5 eV, but rises to 38 μm² per μm³ by 5 eV. The sphere's plasmon needs ε₁ near −3.5 and a small ε₂.", "From 2.55 eV to 3.15 eV, ε₁ is negative for one polarisation and positive for another, and that is the widest of several such stretches. But to count as hyperbolic it has to be larger in size than ε₂ in both, and no such range is 0.05 eV wide. Within that stretch it comes nearest at 2.65 eV, where ε is −2.2 + 24i along a, 2.2 + 22i along b and 0.73 + 23i along c."]}, "run_times": {"this_property": ["r²SCAN single point with independent-particle optics (8 atoms, 864 k-points, 432-point k-mesh for the optics, 129 bands, k·p interpolation between the k-points, spin-polarised): 1.7 min on 16 vCPUs (AMD EPYC)."]}}